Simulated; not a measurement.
{"formula": "SnGeS2", "space_group": "Pm", "property": "relaxed structure and formation energy", "method": {"name": "r²SCAN+rVV10", "program": "dft", "known_error": "On layered crystals in our tests, it missed measured formation enthalpies by 0.08 eV per atom and volumes by 1.9% on average. Its competing phases and elements may have used any of our builds. Put on one zero, their energies agreed within 0.13 meV per atom in nine of ten, but about one magnetic run in fifty ended in another state."}, "notes": ["A learned potential took the relaxation's first steps, and DFT finished it. No distortion of lower symmetry was looked for, except any that an order of spins or orbitals brings, so the crystal may be unstable against one.", "The values with spin–orbit coupling rest on a further run, with no atom moved. All the others leave it out.", "The hull is built from a list of measured and predicted phases of these elements, in the same method. Most of those were relaxed by a learned potential and then loosely by DFT, which in a few left the potential's cell as it was.", "A label such as S1 counts that element's sites, in the structure's order.", "The formation energy is relative to grey Sn, diamond Ge and orthorhombic S₈."], "caution": "Some of these results are doubtful; see the notes after them.", "values": {"formation_energy_eV_per_atom": -0.361, "energy_above_hull_meV_per_atom": 53, "cohesive_energy_eV_per_atom": 3.78, "band_gap_eV": 0.2, "gap_is_direct": false, "least_direct_gap_eV": 0.88, "density_g_per_cm3": 4.56, "volume_Å3_per_atom": 23.27, "magnetic_order": "none", "formation_energy_with_spin_orbit_eV_per_atom": -0.356, "band_gap_with_spin_orbit_eV": 0.19, "least_direct_gap_with_spin_orbit_eV": 0.85, "dimensions_of_bonding": 2, "is_polar": true, "nearest_neighbours_Å": {"Ge–S": 2.45, "Sn–S": 2.59}, "neighbours": {"Sn": "4 S (2 at 2.59, 1 at 2.68 and 1 at 3.08 Å) and 2 Ge at 3.20 Å [SnS₄, all to one side, with angles of 77, 89, 93 and 160°; 2 more S at 3.47 Å]", "Ge": "3 S (2 at 2.45 and 1 at 2.46 Å) and 2 Sn at 3.20 Å [GeS₃, with angles of 93 and 100°]", "S1": "2 Ge at 2.45 Å and 2 Sn at 2.68 and 3.08 Å", "S2": "1 Ge at 2.46 Å and 2 Sn at 2.59 Å"}, "shortest_distances_of_other_pairs_Å": {"Sn–Sn": 3.77, "Ge–Ge": 3.77}, "lowest_mixture_of_other_formulas": [{"formula": "SnGeS3", "space_group": "P2_1/c", "share_of_atoms": 0.625, "formation_energy_eV_per_atom": -0.454, "structure_is_from": "the Materials Project"}, {"formula": "SnS", "space_group": "Pnma", "share_of_atoms": 0.25, "formation_energy_eV_per_atom": -0.522, "structure_is_from": "the Materials Project"}, {"formula": "Ge", "share_of_atoms": 0.125}], "energy_above_that_mixture_meV_per_atom": 53}, "structure": {"cell": {"a": 4.639, "b": 3.766, "c": 5.679, "beta": 110.28}, "sites": [["Sn", "1a", 0, 0, 0], ["Ge", "1b", 0.4666, 0.5, 0.6501], ["S", "1a", 0.1132, 0, 0.496], ["S", "1b", 0.4025, 0.5, 0.0628]], "relaxed_in": "r²SCAN+rVV10", "before_relaxation": {"source": "a calculated one from the Alexandria database", "space_group": "Pm", "cell": {"a": 4.795, "b": 3.804, "c": 5.744, "beta": 109.54}, "sites": [["Sn", "1a", 0, 0, 0], ["Ge", "1b", 0.4585, 0.5, 0.647], ["S", "1a", 0.1155, 0, 0.4965], ["S", "1b", 0.3922, 0.5, 0.0584]]}}, "notes_on_the_results": {"notes": ["With a gap as narrow as this crystal's, r²SCAN+rVV10 can put the wrong valley lowest, as it does in Ge.", "Through its 4 S, Sn shares edges with 2 Ge, and corners with 4 Sn (Sn–S–Sn 93 to 160°) and 2 Ge. Through its 3 S, Ge shares edges with 2 Sn, and corners with 2 Sn and 2 Ge (Ge–S–Ge 100°).", "The strongest bonds, judged by their lengths, form layers, and the shortest contact between those is Sn–Ge at 3.20 Å.", "Another structure of this formula, one from OQMD in space group Pmc2_1, lies 32 meV per atom below the crystal. That structure has a formation energy of −0.394 eV per atom and 22.8 Å³ per atom, and is listed with 8 atoms in its primitive cell. On its own mesh of k-points, that structure's gap is 1.3 eV in r²SCAN+rVV10.", "No moments survive from a start with parallel spins.", "The band gap is indirect, from a point near k = (0.4, 0, −0.62) to the zone-boundary point k = (0, 0.5, 0). The least direct gap lies at a point near k = (0.52, 0, −0.1). Here k is in the reciprocal axes of the conventional cell.", "In r²SCAN+rVV10, a gap as narrow as this crystal's is often half the real one, or less."]}, "run_times": {"relaxation_and_ground_state": ["The learned potential PET-MAD, first guess at the structure, which DFT may not use (4 atoms): 14 s on 4 vCPUs (AMD EPYC).", "r²SCAN+rVV10 single point, 2 runs (4 atoms): 7 s (144 k-points) and 8 s (100 k-points, spin-polarised) on 4 vCPUs (Intel Xeon).", "r²SCAN+rVV10 relaxation (4 atoms, 210 k-points, 9 steps): 15 s on 4 vCPUs (Intel Xeon).", "r²SCAN+rVV10 relaxation (4 atoms, 420 k-points, 7 steps): 9 s on 16 vCPUs (Intel Xeon).", "r²SCAN+rVV10 single point with band energies (4 atoms, 240 k-points, bands at 353 k-points): 5 s on 16 vCPUs (Intel Xeon).", "r²SCAN+rVV10 single point with band energies, 3 runs (4 atoms, 240 k-points): from 6 s (bands at 34 k-points) to 8 s (bands at 11 k-points) on 4 vCPUs (Intel Xeon), summing to 21 s.", "r²SCAN+rVV10+SOC single point with band energies (4 atoms, 144 k-points, bands at 14 k-points): 12 s on 16 vCPUs (Intel Xeon).", "Together these used 11 vCPU-minutes."]}}